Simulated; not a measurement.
{"formula": "Ag3Al4", "space_group": "R3m", "property": "Bader charges", "method": {"name": "r²SCAN, with Bader's analysis of the density", "program": "our DFT code", "known_error": "In our tests on over 100 crystals, our DFT code's and VASP's mean charges of an element differed by 0.01 e in the median, and by about 0.3 e at most, in perchlorates, where our DFT code's match a calculation with all the electrons."}, "notes": ["Sites are numbered by element in the order of the structure's list, and are given only where an element's atoms differ by 0.05 e or more.", "A Bader charge is not an oxidation state: in a salt it's usually smaller, and in an alloy it also counts how the atoms share the space.", "Our own script averages the atoms' charges, and gives any maximum of the density on a bond between two like atoms of a non-metal or metalloid to those atoms.", "Electrons between the atoms, as in an electride, count as an atom's unless the density has a maximum there."], "caution": "The crystal's structure or ground state is in some doubt; see the notes after the results.", "values": {"mean_charges_e": {"Ag": -0.48, "Al": 0.36}, "charges_of_unlike_sites_e": {"Ag1": -0.69, "Ag2": -0.38, "Ag3": -0.38, "Al1": 0.33, "Al2": 0.02, "Al3": 0.73, "Al4": 0.37}, "mean_basin_volumes_Å3": {"Ag": 18.9, "Al": 14.6}}, "structure": {"cell": {"a": 2.912, "c": 46.988}, "sites": [["Ag", "3a", 0, 0, 0], ["Ag", "3a", 0, 0, 0.1453], ["Ag", "3a", 0, 0, 0.4277], ["Al", "3a", 0, 0, 0.286], ["Al", "3a", 0, 0, 0.5723], ["Al", "3a", 0, 0, 0.7144], ["Al", "3a", 0, 0, 0.8585]], "relaxed_in": "r²SCAN", "starting_structure": "a calculated one from the Alexandria database"}, "ground_state": {"method": "r²SCAN", "program": "our DFT code", "energy_above_hull_meV_per_atom": 22, "magnetic_order": "none"}, "notes_on_the_results": {"notes": ["The remaining notes are on the crystal's structure and ground state.", "Another structure of this formula, one from Alexandria in space group R-3m, lies 8 meV per atom below the crystal."]}, "run_times": {"this_property": ["Our DFT code, r²SCAN single point with Bader charges (7 atoms, 968 k-points): 44 s on 4 vCPUs (Intel Xeon)."]}}